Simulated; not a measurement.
{"material": "amorphous La₄₀Sr₃₆Zr₂₄ oxide", "nominal_atomic_percent": {"La": 16.39, "O": 59.02, "Sr": 14.75, "Zr": 9.84}, "how_its_cells_were_made": "The learned potential PET-MAD-S 1.6 cooled 6 melts of about 100 atoms (starting temperature 3900 to 4500 K) at 85 to 280 K/ps, with its pressure corrected to DFT's, to 45% of their starting temperature, and then to 300 K in a few ps. VASP, in r²SCAN+rVV10 without spin, then relaxed each glass's atoms and volume at 0 K. Springs kept the hot anions from pairing. So fast a quench leaves more disorder than a real glass has, and the composition may really crystallise or unmix.", "cell": "Number 4 of 6. One cell's values scatter about the glass's.", "atoms_in_the_cell": {"La": 16, "O": 58, "Sr": 14, "Zr": 10}, "structure": {"method": "A learned potential's quench, last relaxed in r²SCAN+rVV10 by our DFT code.", "cubic_cell_side_angstrom": 11.651, "positions_angstrom": {"La": [[3.93, 9.91, 3.43], [8.51, 6.62, 8.38], [8.82, 9.01, 11.38], [6.26, 7.1, 3.75], [5.61, 8.83, 7.25], [0.1, 9.04, 5.24], [11.64, 3.74, 4.41], [3.18, 1.12, 0.93], [8.32, 3.04, 7.07], [5.2, 4.64, 6.96], [7.61, 3.06, 3.41], [8.65, 5.89, 1.32], [0.04, 1.15, 9.26], [0.4, 5.24, 7.51], [2.74, 6.73, 4.91], [8.54, 10.15, 3.14]], "O": [[9.84, 4.87, 7.21], [8.46, 11.51, 5.26], [2.91, 1.7, 4.79], [9.72, 1.25, 7.71], [9.61, 8.65, 4.45], [6.51, 2.93, 5.58], [7.49, 10.9, 10.85], [3.98, 9.9, 8.79], [10.04, 10.47, 9.46], [2.05, 4.29, 5.98], [7.74, 8.11, 1.72], [4.83, 1.79, 11.09], [4.07, 7.71, 3.11], [9.97, 10.38, 1.18], [10.48, 4.93, 11.21], [4.72, 5.61, 4.95], [3.92, 2.82, 7.79], [0.43, 1.69, 5.68], [0.18, 6.39, 4.95], [1.34, 1.75, 11.12], [1.26, 6.24, 0.75], [6.8, 8.14, 9.29], [4.51, 7.53, 11.05], [1.33, 8.98, 7.6], [1.98, 11.26, 2.34], [10.08, 7.64, 9.85], [7.32, 1.9, 8.99], [7.15, 10.89, 7.98], [9.73, 1.46, 10.58], [3.25, 3.56, 1.04], [2.09, 0.52, 7.83], [10.82, 10.57, 6.82], [8.24, 0.91, 2.59], [7.08, 4.79, 8.35], [0.71, 8.68, 10.43], [10.64, 4.96, 2.66], [7.32, 7.33, 6.31], [5.35, 2.21, 2.4], [7.66, 6.05, 10.82], [4.64, 6.53, 8.28], [3.61, 8.58, 6.05], [0.98, 3.07, 8.24], [9.55, 2.62, 5.0], [4.65, 10.86, 1.31], [1.85, 5.24, 3.11], [2.0, 10.62, 5.11], [0.6, 2.18, 2.78], [1.21, 8.27, 3.16], [10.38, 7.84, 7.24], [4.59, 11.18, 6.47], [1.22, 5.88, 9.52], [6.21, 9.68, 4.16], [10.65, 7.43, 1.11], [4.91, 4.71, 10.75], [11.09, 11.31, 4.06], [7.93, 5.42, 3.53], [7.48, 3.38, 0.89], [5.51, 5.14, 2.06]], "Sr": [[6.14, 0.47, 5.04], [2.92, 3.52, 9.97], [9.38, 6.38, 5.16], [10.28, 1.05, 1.33], [0.77, 3.77, 0.93], [5.31, 9.72, 10.87], [6.63, 0.72, 0.86], [8.45, 3.6, 10.39], [3.79, 3.67, 3.62], [5.12, 0.82, 8.65], [0.56, 9.56, 1.16], [8.59, 9.54, 6.56], [3.57, 6.29, 1.22], [2.74, 7.82, 9.31]], "Zr": [[2.82, 10.43, 7.02], [8.41, 0.22, 9.26], [1.3, 0.58, 3.99], [0.33, 6.54, 2.61], [5.4, 3.63, 0.77], [2.26, 2.3, 6.71], [11.22, 9.06, 8.66], [11.53, 6.61, 10.95], [5.78, 6.4, 10.02], [10.23, 0.62, 5.75]]}}, "density": {"method": "The volume that VASP's r²SCAN+rVV10 gave after the learned potential's quench.", "known_error": "It was 4% from the measured density (root mean square) in 45 oxide glasses and dense films.", "g_per_cm3": 5.55}, "thermal_conductivity": {"method": "Calculated by the harmonic theory of Allen and Feldman, in r²SCAN+rVV10 without spin, by our plane-wave PAW DFT code. That relaxed the cell's atoms again at its volume, to 0.003 eV/Å, and found its force constants by perturbation theory, at 500 eV and Γ. They were interpolated to 4×4×4 wavevectors, with the long-ranged forces of the Born charges. A mode's diffusivity sums its couplings to the others by the heat flux, and we gave that sum's delta function a Gaussian's standard deviation of 0.87 meV, which is four spacings of the lower half of the modes. The modes have Bose–Einstein statistics, and the structure is frozen at every temperature. Anharmonicity, the long free paths of sound waves, any electrons' heat and a film's interfaces are left out.", "known_error": "It usually reads low, and it failed its check on films. For about 55 bulk oxide glasses at room temperature, it gave a median 0.8 of the measured value, and 0.65 to 1.1 for eight in ten. About a quarter of those were measured as diffusivities, which we multiplied by our own heat capacities. For 19 oxide and nitride films the median was 0.8 too, but that range was 0.5 to 1.6, and it predicted the changes between one laboratory's films no better than assuming none. In–Zn and In–Ga–Zn oxides read 0.45 to 0.75, and no oxide of Hf or Zr could be checked. Other temperatures are nearly unchecked, and the cold values can be much lower still, as Si₃N₄'s was at 100 K.", "at_300_k_w_per_m_k": 0.766, "along_x_y_and_z_at_300_k_w_per_m_k": [0.76, 0.78, 0.759], "by_temperature_w_per_m_k": {"100 K": 0.441, "150 K": 0.579, "200 K": 0.669, "250 K": 0.728, "300 K": 0.766, "400 K": 0.812, "500 K": 0.835, "600 K": 0.849}}, "dielectric_response": {"method": "Perturbation theory in r²SCAN+rVV10 by our DFT code, on a shifted 2×2×2 mesh, with the ions' part from the harmonic modes at Γ. One soft mode can dominate that part in a cell.", "known_error": "These weren't themselves checked against measurements. In 356 oxide cells both constants were a median 2% above those of a method in VASP, whose static constant erred by about 25% against measured oxides. That one was 1.6 to 1.8 times too high for five of nine films with much La or Zr, and only 0.4 to 0.6 of the four highest measured constants, those of Nb₂O₅, SrTa₂O₆, LaLuO₃ and a bismuth borate.", "electronic_dielectric_constant": 4.04, "static_dielectric_constant": 24.2, "mean_born_charges_e": {"La": 4.02, "O": -2.54, "Sr": 2.51, "Zr": 4.77}}, "notes_on_the_results": {"remarks": ["1 of the 6 melts showed Bragg peaks at first, and ended amorphous only when cooled again, faster."]}, "run_times": ["r²SCAN+rVV10 relaxation, perturbation theory with a field and Allen–Feldman sums in our DFT code (98 atoms): 665 s on 16 vCPUs (AMD EPYC)."]}